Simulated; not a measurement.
{"material": "GaS on GeH", "family": "stacked monolayers of unlike semiconductors", "design": {"first": "GeH", "second": "GaS"}, "what": "The band offsets of one monolayer on another. The barrier for an electron is the second sheet's conduction edge less the first's, and for a hole the first's valence edge less the second's. Where a sheet's two faces are of different elements, the one named last faces the other sheet. A polar sheet's free structure may be given either way up. No sheet's stability was tested. Structures are Cartesian, in Å.", "method": "Each free sheet is relaxed in r²SCAN+rVV10 within its structure type, after a rough relaxation in PBEsol. Its band edges against the vacuum are HSE06's, with r²SCAN's shift by spin–orbit coupling. A slightly strained common cell, relaxed in r²SCAN+rVV10, adds the dipole that joining makes. It stands for a twisted or incommensurate stack, on which the spacing and binding depend. The sheets' mixing of states and screening of each other are left out, as are excitons, and an alloy is one ordered cell. All is in VASP, without spin polarisation.", "check_against_measurements": {"summary": "No barrier for electrons was scored against a measurement in this family. Five between dichalcogenides of Mo, W or Pt were missed by 0.07 eV on average (Baranowski 2017, Li 2021, Catanzaro 2023, Zhao 2024, Zhang 2025). The one that was found for another sheet, from MoS₂ into BN, is converted from two measurements for holes that disagree (Xing 2020, Huberich 2026), and the calculation is 1.3 eV under their mean. The barrier for holes failed its check, mostly through doubtful measurements that it missed by up to 2.8 eV, as from WSe₂ into SnS₂ (Zribi 2019). It was 0.4 to 0.5 eV too small into BN from three dichalcogenides (Ulstrup 2019, Sushko 2020, Magorrian 2022), and 0.4 too large from MoSe₂ into PbI₂ (Xiao 2020). From WS₂ into GaS it is 0.97 eV, against 0.58 for stoichiometric GaS and 0.92 for a sulphur-poor film (Lu 2021). The least change below is a guess from those misses. No binding energy was checked.", "properties": {"barrier for electrons": {"bar": "unchecked", "least_change_taken_as_resolved": "0.6 eV"}}, "failed": {"barrier for holes": "an error in a change of 1.12 eV, against a bar of 0.35 and 1.07 for predicting no change, mostly through three doubtful measurements among nine"}}, "caution": "Some of these results are doubtful; see the notes after them.", "first": {"name": "GeH", "formula": "GeH", "structure_type": "a honeycomb capped on both sides", "edges_against_the_facing_vacuum_eV": {"r2SCAN": {"valence": -5.007, "conduction": -3.434}, "HSE06": {"valence": -5.224, "conduction": -3.176}, "HSE06_with_spin_orbit_shift": {"valence": -5.13, "conduction": -3.178}}, "edges_in_this_cell's_zone": ["Γ", "Γ"], "gap_eV": 1.952, "least_direct_gap_eV": 1.952, "vacuum_rise_from_far_to_facing_side_eV": -0.0, "before_relaxing": {"symbols": ["H", "Ge", "Ge", "H"], "cell": [[4.008, 0.0, 0.0], [-2.004, 3.47103, 0.0], [0.0, 0.0, 17.656641]], "positions": [[0.0, 0.0, 7.0], [0.0, 0.0, 8.51], [-0.0, 2.31402, 9.146641], [-0.0, 2.31402, 10.656641]]}, "relaxed": {"symbols": ["H", "Ge", "Ge", "H"], "cell": [[3.999243, 0.0, 0.0], [-1.999622, 3.463446, 0.0], [0.0, 0.0, 17.814581]], "positions": [[0.0, 0.0, 7.0], [0.0, 0.0, 8.537005], [0.0, 2.308964, 9.277576], [0.0, 2.308964, 10.814581]]}}, "second": {"name": "GaS", "formula": "GaS", "structure_type": "like GaSe, with pairs of bonded cations", "edges_against_the_facing_vacuum_eV": {"r2SCAN": {"valence": -6.477, "conduction": -3.628}, "HSE06": {"valence": -6.811, "conduction": -3.51}, "HSE06_with_spin_orbit_shift": {"valence": -6.807, "conduction": -3.509}}, "edges_in_this_cell's_zone": ["0.34 Å⁻¹ from Γ", "M"], "gap_eV": 3.297, "least_direct_gap_eV": 3.82, "vacuum_rise_from_far_to_facing_side_eV": 0.0, "before_relaxing": {"symbols": ["S", "Ga", "Ga", "S"], "cell": [[3.4958, 0.0, 0.0], [-1.7479, 3.027452, 0.0], [0.0, 0.0, 18.517846]], "positions": [[0.0, 2.018301, 7.0], [0.0, 0.0, 8.038923], [0.0, 0.0, 10.478923], [0.0, 2.018301, 11.517846]]}, "relaxed": {"symbols": ["S", "Ga", "Ga", "S"], "cell": [[3.574396, 0.0, 0.0], [-1.787198, 3.095518, 0.0], [0.0, 0.0, 18.595889]], "positions": [[-0.0, 2.063679, 7.0], [-0.0, 0.0, 8.078039], [-0.0, 0.0, 10.51785], [-0.0, 2.063679, 11.595889]]}}, "alignment": "type II, with electrons in GaS and holes in GeH, 1.59 eV apart", "barriers_from_first_into_second_eV": {"electron": -0.359, "hole": 1.704}, "stack": {"principal_strains": [[0.0161, 0.0161], [-0.0154, -0.0154]], "spacing_A": 2.745, "rigid_binding_meV_per_A2": 8.31, "rise_of_second_sheet_by_the_dipole_eV": -0.027, "before_relaxing": {"symbols": ["H", "Ge", "Ge", "H", "H", "Ge", "Ge", "H", "H", "Ge", "Ge", "H", "S", "Ga", "Ga", "S", "S", "Ga", "Ga", "S", "S", "Ga", "Ga", "S", "S", "Ga", "Ga", "S"], "cell": [[7.038717, 0.0, 0.0], [-3.519358, 6.095707, 0.0], [0.0, 0.0, 25.19147]], "positions": [[0.0, 4.063805, 7.0], [0.0, 4.063805, 8.537005], [2.346239, 4.063805, 9.277576], [2.346239, 4.063805, 10.814581], [0.0, 0.0, 7.0], [0.0, 0.0, 8.537005], [2.346239, -0.0, 9.277576], [2.346239, -0.0, 10.814581], [3.519358, 2.031902, 7.0], [3.519358, 2.031902, 8.537005], [-1.173119, 2.031902, 9.277576], [-1.173119, 2.031902, 10.814581], [0.31, 2.201902, 18.19147], [-1.449679, 3.217854, 17.113431], [-1.449679, 3.217854, 14.67362], [0.31, 2.201902, 13.595581], [3.829359, 2.201902, 18.19147], [2.069679, 3.217854, 17.113431], [2.069679, 3.217854, 14.67362], [3.829359, 2.201902, 13.595581], [-1.449679, 5.249756, 18.19147], [0.31, 0.17, 17.113431], [0.31, 0.17, 14.67362], [-1.449679, 5.249756, 13.595581], [2.06968, 5.249756, 18.19147], [3.829358, 0.17, 17.113431], [3.829358, 0.17, 14.67362], [2.06968, 5.249756, 13.595581]]}, "relaxed": {"symbols": ["H", "Ge", "Ge", "H", "H", "Ge", "Ge", "H", "H", "Ge", "Ge", "H", "S", "Ga", "Ga", "S", "S", "Ga", "Ga", "S", "S", "Ga", "Ga", "S", "S", "Ga", "Ga", "S"], "cell": [[7.038717, 0.0, 0.0], [-3.519358, 6.095707, 0.0], [0.0, 0.0, 25.17589]], "positions": [[-0.000261, 4.062898, 7.002029], [-0.000201, 4.06353, 8.541489], [2.347666, 4.062605, 9.255596], [2.347189, 4.05936, 10.794371], [-0.000695, -0.000658, 7.002013], [-5.5e-05, -0.000675, 8.540848], [2.345409, 0.001944, 9.253531], [2.347409, 0.004144, 10.791328], [3.519925, 2.03172, 7.0], [3.519372, 2.031452, 8.538622], [-1.173916, 2.029812, 9.256866], [-1.175545, 2.030661, 10.796178], [0.309872, 2.202974, 18.175699], [-1.450181, 3.218143, 17.073345], [-1.449705, 3.214905, 14.6423], [0.315474, 2.200664, 13.537041], [3.828611, 2.202771, 18.17589], [2.069587, 3.219422, 17.072983], [2.07126, 3.218965, 14.641124], [3.82847, 2.200279, 13.531382], [-1.450303, 5.250104, 18.174998], [0.309523, 0.171673, 17.073438], [0.309956, 0.172008, 14.643422], [-1.449885, 5.242886, 13.546407], [2.06893, 5.250711, 18.175292], [3.828648, 0.171829, 17.07326], [3.829149, 0.172685, 14.642891], [2.069165, 5.254063, 13.541082]]}}, "notes_on_the_results": {"warnings": ["One barrier is too near zero for this method to settle the type of alignment."]}, "run_times": ["r²SCAN+rVV10 relaxation of a free sheet in VASP, on 8×8 k-points (4 atoms): 182 s on 16 vCPUs (Intel Xeon).", "r²SCAN and HSE06 bands of a free sheet in VASP, on 12×12 k-points (4 atoms): 106 s on 16 vCPUs (AMD EPYC).", "r²SCAN bands of a free sheet with spin–orbit coupling in VASP, on 24×24 k-points (4 atoms): 219 s on 16 vCPUs (AMD EPYC).", "r²SCAN+rVV10 relaxation of a free sheet in VASP, on 9×9 k-points (4 atoms): 364 s on 16 vCPUs (AMD EPYC).", "r²SCAN and HSE06 bands of a free sheet in VASP, on 18×18 k-points (4 atoms): 616 s on 16 vCPUs (AMD EPYC).", "r²SCAN bands of a free sheet with spin–orbit coupling in VASP, on 36×36 k-points (4 atoms): 1,015 s on 16 vCPUs (AMD EPYC).", "r²SCAN+rVV10 search for the stack's spacing in VASP, on 3×3 k-points (28 atoms): 550 s on 16 vCPUs (AMD EPYC).", "r²SCAN+rVV10 relaxation of the stack in VASP, on 3×3 k-points (28 atoms): 812 s on 16 vCPUs (AMD EPYC).", "r²SCAN+rVV10 energy and dipole of the stack in VASP, on 3×3 k-points (28 atoms): 349 s on 16 vCPUs (AMD EPYC).", "r²SCAN+rVV10 energy and dipole of the stack's lower sheet in VASP, on 3×3 k-points (12 atoms): 325 s on 16 vCPUs (AMD EPYC).", "r²SCAN+rVV10 energy and dipole of the stack's upper sheet in VASP, on 3×3 k-points (16 atoms): 450 s on 16 vCPUs (AMD EPYC)."]}